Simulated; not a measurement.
{"series": "Permittivity and gap: perovskite BaTiO₃ with 2 M for Ba and 2 Zr for Ti in 8 formula units, with its cations in a quasi-random order, stress-free", "what_changes": "M", "about": "These values are gathered from the members' own records, and the series may have further members that aren't given here. A pair of members is compared in the methods that have both. The methods disagree on it if two put it in opposite orders, each by more than any stated margin, and it's otherwise too close to tell if one is within that margin. Signs are counted likewise. A percentage is null where the mean size is within the margin. Agreement between methods doesn't show that they're right.", "quantities": [{"quantity": "1000 over the mean static permittivity", "methods_and_checks": ["DFT in VASP at 0 K, in small ordered cells, from structures that the learned potential PET-MAD proposed. Each functional has its own relaxations. A ferroelectric cell's permittivity is that of one frozen domain. So a dopant or strain that makes it more polar can lower it here, and yet raise it at room temperature, by bringing the Curie point nearer. No such permittivity has a check against measurements. Of the checks against measurements that bear on such cells, r²SCAN+rVV10 passed 2 and missed 3, as the members' records say. It missed the check of changes with doping and alloying. A doped cell is one arrangement in one shape of cell, either of which can decide the sign of a change."], "members": [{"member": "Ca", "note": "As the cell repeats, its added Ca and Zr atoms form endless rows of sites under 4 Å apart. By formal charges, its ions' shifts give a polarisation in µC/cm² of 30.7 in r²SCAN+rVV10, 33.1 in PBEsol and 29.4 in the LDA. Its own record lists a doubt.", "r²SCAN+rVV10": 20.9, "PBEsol": 19.2, "LDA": 8.1}, {"member": "Sr", "note": "As the cell repeats, its added Sr and Zr atoms form endless rows of sites under 4 Å apart. By formal charges, its ions' shifts give a polarisation in µC/cm² of 21.7 in r²SCAN+rVV10, 23.2 in PBEsol and 20.6 in the LDA. Its own record lists a doubt.", "r²SCAN+rVV10": 22.4, "PBEsol": 19.8, "LDA": 16.5}], "agreement": {"margin": 0.4, "all methods": {"on_each_member's_sign": {"agree": 2, "disagree": 0}, "on_each_pair's_order": {"agree": 1, "disagree": 0}}, "PBEsol against r²SCAN+rVV10": {"on_each_member's_sign": {"agree": 2, "disagree": 0}, "on_each_pair's_order": {"agree": 1, "disagree": 0}, "mean_difference": -2.15, "mean_absolute_difference_as_percent_of_the_mean_size": 9.9, "mean_absolute_difference_in_changes_between_members_as_percent_of_their_mean_size": 60.0}, "LDA against r²SCAN+rVV10": {"on_each_member's_sign": {"agree": 2, "disagree": 0}, "on_each_pair's_order": {"agree": 1, "disagree": 0}, "mean_difference": -9.35, "mean_absolute_difference_as_percent_of_the_mean_size": 43.2, "mean_absolute_difference_in_changes_between_members_as_percent_of_their_mean_size": 460.0}}}, {"quantity": "the permittivity between fields of ±1 MV/cm along the most polarisable axis", "methods_and_checks": ["DFT in VASP at 0 K, in small ordered cells, from structures that the learned potential PET-MAD proposed. Each functional has its own relaxations. Of the checks against measurements that bear on such cells, r²SCAN+rVV10 passed none and missed 1, as the members' records say. A doped cell is one arrangement in one shape of cell, either of which can decide the sign of a change."], "members": [{"member": "Ca", "note": "As the cell repeats, its added Ca and Zr atoms form endless rows of sites under 4 Å apart. The field switches it in the LDA. Its own record lists a doubt.", "r²SCAN+rVV10": 148.0, "PBEsol": 143.0, "LDA": 138.0}, {"member": "Sr", "note": "As the cell repeats, its added Sr and Zr atoms form endless rows of sites under 4 Å apart. The field switches it in the LDA. Its own record lists a doubt.", "r²SCAN+rVV10": 54.6, "PBEsol": 64.3, "LDA": 181.0}], "agreement": {"margin": 4.1, "all methods": {"on_each_member's_sign": {"agree": 2, "disagree": 0}, "on_each_pair's_order": {"agree": 0, "disagree": 1}}, "PBEsol against r²SCAN+rVV10": {"on_each_member's_sign": {"agree": 2, "disagree": 0}, "on_each_pair's_order": {"agree": 1, "disagree": 0}, "mean_difference": 2.35, "mean_absolute_difference_as_percent_of_the_mean_size": 7.3, "mean_absolute_difference_in_changes_between_members_as_percent_of_their_mean_size": 15.7}, "LDA against r²SCAN+rVV10": {"on_each_member's_sign": {"agree": 2, "disagree": 0}, "on_each_pair's_order": {"agree": 0, "disagree": 1}, "mean_difference": 58.2, "mean_absolute_difference_as_percent_of_the_mean_size": 67.3, "mean_absolute_difference_in_changes_between_members_as_percent_of_their_mean_size": 146.0}}}, {"quantity": "the gap, in eV", "methods_and_checks": ["DFT in VASP at 0 K, in small ordered cells, from structures that the learned potential PET-MAD proposed. Each functional has its own relaxations, but for the hybrids and any G₀W₀, which are on the r²SCAN+rVV10 structures. Of the checks against measurements that bear on such cells, HSE06 passed 1 and missed none, as the members' records say. A doped cell is one arrangement in one shape of cell, either of which can decide the sign of a change."], "members": [{"member": "Ca", "note": "As the cell repeats, its added Ca and Zr atoms form endless rows of sites under 4 Å apart. Its own record lists a doubt.", "r²SCAN+rVV10": 2.83, "PBEsol": 2.39, "LDA": 2.27, "HSE06": 3.96, "dielectric-dependent hybrid": 4.1}, {"member": "Sr", "note": "As the cell repeats, its added Sr and Zr atoms form endless rows of sites under 4 Å apart. Its own record lists a doubt.", "r²SCAN+rVV10": 2.84, "PBEsol": 2.41, "LDA": 2.33, "HSE06": 3.96, "dielectric-dependent hybrid": 4.09}], "agreement": {"margin": 0.02, "all methods": {"on_each_member's_sign": {"agree": 2, "disagree": 0}, "on_each_pair's_order": {"agree": 0, "disagree": 0, "too_close_to_tell": 1}}, "PBEsol against r²SCAN+rVV10": {"on_each_member's_sign": {"agree": 2, "disagree": 0}, "on_each_pair's_order": {"agree": 0, "disagree": 0, "too_close_to_tell": 1}, "mean_difference": -0.435, "mean_absolute_difference_as_percent_of_the_mean_size": 15.3, "mean_absolute_difference_in_changes_between_members_as_percent_of_their_mean_size": null}, "LDA against r²SCAN+rVV10": {"on_each_member's_sign": {"agree": 2, "disagree": 0}, "on_each_pair's_order": {"agree": 0, "disagree": 0, "too_close_to_tell": 1}, "mean_difference": -0.535, "mean_absolute_difference_as_percent_of_the_mean_size": 18.9, "mean_absolute_difference_in_changes_between_members_as_percent_of_their_mean_size": null}, "HSE06 against r²SCAN+rVV10": {"on_each_member's_sign": {"agree": 2, "disagree": 0}, "on_each_pair's_order": {"agree": 0, "disagree": 0, "too_close_to_tell": 1}, "mean_difference": 1.12, "mean_absolute_difference_as_percent_of_the_mean_size": 39.7, "mean_absolute_difference_in_changes_between_members_as_percent_of_their_mean_size": null}, "dielectric-dependent hybrid against r²SCAN+rVV10": {"on_each_member's_sign": {"agree": 2, "disagree": 0}, "on_each_pair's_order": {"agree": 0, "disagree": 0, "too_close_to_tell": 1}, "mean_difference": 1.26, "mean_absolute_difference_as_percent_of_the_mean_size": 44.4, "mean_absolute_difference_in_changes_between_members_as_percent_of_their_mean_size": null}}}]}